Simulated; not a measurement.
{"formula": "InN", "space_group": "P6_3mc", "property": "the optical frequencies, with the atoms that move in each", "method": {"name": "lattice dynamics at Γ, starting from the crystal as relaxed in HSE06+D3", "program": "our DFT code", "run_in": "HSE06+D3", "as_run": ["Our DFT code calculated the vibrations at Γ by perturbation theory in HSE06+D3, for the relaxed crystal."], "in_general": "The harmonic frequencies at the zone centre of the primitive cell are calculated in the ground state's own method and magnetic order, for a metal or an insulator. They leave out the longitudinal shift, anharmonicity and the rest of the zone, so they can't show that a crystal is stable. Against 15 or more crystals' measurements, r²SCAN's and HSE06's highest frequency was typically 2 or 3% off, more if soft. Our DFT code gives the force constants, or VASP the forces on displaced atoms, from which our own scripts take them. The scripts impose the crystal's symmetry and the acoustic sum rule, and find the modes."}, "notes": ["Our DFT code calculated the vibrations at Γ by perturbation theory in HSE06+D3, for the relaxed crystal."], "values": {"lowest_optical_vibration_at_Γ_in_cm⁻¹": 89, "highest_vibration_at_Γ_without_the_longitudinal_shift_in_cm⁻¹": 609}, "structure": {"cell": {"a": 3.51, "c": 5.652}, "sites": [["In", "2b", "1/3", "2/3", 0], ["N", "2b", "1/3", "2/3", 0.3798]], "relaxed_in": "HSE06+D3", "starting_structure": "a measured one from the Crystallography Open Database"}, "notes_on_the_results": {"notes": ["Optical vibrations at Γ in cm⁻¹, each with the element that has the largest share of its kinetic energy: 89 (×2, 92% In), 234 (99% In), 464 (89% N), 494 (×2, 89% N), 512 (×2, 92% N), 609 (99% N). In a polar crystal these are the transverse frequencies.", "Each element's frequency in cm⁻¹, if one of its atoms moved in every primitive cell, all in step, with the other atoms held, as a root mean square over sites and directions: In 179 and N 496. That leaves out the forces between an atom and its own copies, the nearest 3.5 Å away, so an atom that moved alone could be far faster. The root mean square of all the frequencies at Γ, with the three acoustic ones as zero, is 373 cm⁻¹."]}, "run_times": {"this_calculation": ["Our DFT code, HSE06+D3 DFPT Γ-point phonons with their ground state (4 atoms, 847 k-points): 1.9 min on 32 vCPUs (AMD EPYC)."]}}